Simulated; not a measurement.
{"material": "amorphous As₂₈Sb₈Se₃₅.₂Te₂₈.₈", "family": "chalcogenide glasses", "design": {"Ge": 0, "As": 28, "Sb": 8, "Si": 0, "Ga": 0, "chalcogens": {"Se": 55, "Te": 45}}, "nominal_atomic_percent": {"As": 28, "Sb": 8, "Se": 35.2, "Te": 28.8}, "method": "One small cell of this glass, which a learned potential quenched from the melt. r²SCAN-D3 in the DFT code relaxed the atoms without spin, in a cell whose volume the potential had set, and HSE06 was run on the result. A gap lies between a cell's highest filled and lowest empty levels at Γ. The gap without tail states leaves about four orbitals per hundred atoms out of each band. The formation energy is from the elements' crystals, with no correction. The quench is many orders of magnitude faster than any real melt's, and the glass has no hydrogen or pores, so a deposited film may be denser or lighter. This composition may crystallise or unmix when it is really melted. In tests r²SCAN-D3 lowered the potential's resting cells by 20 to 75 meV/atom, so the potential's structures are approximate. No glass with Sb and without Ge was compared with measurements. In such selenides this potential has given Sb four Se at 2.72 Å, where measured Ge–Ga–Sb–Se glasses have three at 2.58 Å, so this network may be its artefact.", "check_against_measurements": "None of these values has been checked against measurements.", "atoms_in_the_cell": {"As": 23, "Sb": 7, "Se": 29, "Te": 23}, "shows_crystalline_order": false, "formation_energy_ev_per_atom": 0.006, "relaxation": {"converged": true, "steps": 17, "energy_change_ev": -2.185, "largest_force_left_ev_per_angstrom": 0.062}, "structure_from_the_learned_potential": {"cubic_cell_side_angstrom": 13.775, "positions_angstrom": {"As": [[4.31, 11.805, 2.706], [2.156, 7.048, 12.599], [3.937, 6.512, 4.248], [5.245, 12.248, 12.151], [4.005, 2.472, 9.073], [0.864, 11.212, 7.039], [10.601, 7.517, 1.863], [0.243, 1.899, 2.896], [13.097, 6.696, 7.498], [0.7, 6.969, 1.778], [2.201, 1.038, 1.559], [0.207, 1.952, 6.414], [11.558, 0.931, 11.545], [7.734, 5.188, 2.577], [10.509, 1.409, 6.364], [4.018, 10.116, 5.924], [12.44, 3.916, 9.211], [12.555, 13.222, 1.191], [13.182, 10.42, 8.968], [12.299, 11.153, 12.199], [9.699, 11.833, 5.43], [9.408, 4.099, 11.122], [9.555, 9.749, 9.543]], "Sb": [[13.146, 10.324, 3.646], [1.603, 3.604, 11.469], [6.402, 13.171, 7.524], [4.012, 4.358, 1.026], [7.516, 8.824, 5.115], [7.809, 3.246, 13.444], [6.413, 8.653, 11.416]], "Se": [[6.085, 9.665, 7.111], [0.765, 9.306, 5.606], [11.104, 5.823, 8.537], [7.634, 5.767, 0.203], [11.394, 8.395, 3.967], [12.481, 7.063, 0.381], [2.056, 12.472, 2.125], [7.797, 11.209, 4.116], [6.289, 11.048, 10.351], [3.061, 0.849, 7.616], [11.995, 3.143, 5.635], [7.32, 2.843, 2.292], [2.514, 9.289, 11.651], [3.762, 1.812, 3.212], [2.977, 10.665, 8.038], [4.161, 12.413, 5.062], [11.329, 11.19, 0.659], [2.958, 5.729, 10.749], [0.36, 0.284, 4.663], [5.588, 13.718, 1.896], [1.146, 9.316, 1.978], [8.973, 12.644, 7.656], [3.12, 7.138, 6.401], [12.988, 4.665, 11.436], [4.155, 6.86, 0.14], [0.644, 4.695, 8.029], [1.536, 3.967, 0.274], [9.611, 1.855, 10.331], [10.668, 12.501, 11.034]], "Te": [[4.098, 10.238, 13.458], [10.686, 8.359, 11.517], [4.242, 4.913, 7.592], [12.955, 0.376, 8.364], [5.118, 2.888, 12.646], [6.377, 1.466, 9.538], [11.188, 9.493, 7.506], [7.921, 7.545, 9.196], [10.817, 1.234, 0.303], [7.125, 12.44, 0.243], [8.615, 9.378, 13.063], [5.418, 8.485, 3.252], [5.895, 5.065, 5.354], [0.332, 13.098, 12.769], [10.361, 5.096, 2.869], [7.264, 4.738, 9.786], [8.383, 3.018, 6.287], [1.829, 3.766, 4.006], [1.583, 0.072, 9.716], [10.208, 0.231, 4.029], [13.706, 5.902, 4.112], [6.529, 1.228, 5.381], [0.427, 8.084, 9.499]]}}, "structure_relaxed_by_dft": {"cubic_cell_side_angstrom": 13.775, "positions_angstrom": {"As": [[4.741, 12.063, 2.726], [2.27, 7.256, 12.83], [3.847, 6.547, 4.11], [5.264, 12.307, 12.026], [4.085, 2.606, 8.984], [0.795, 11.471, 7.184], [10.54, 7.766, 1.962], [0.239, 1.752, 2.886], [13.219, 6.845, 7.862], [0.611, 6.876, 1.974], [2.273, 1.006, 1.508], [0.238, 2.053, 6.344], [11.541, 0.636, 11.689], [7.62, 5.202, 2.551], [10.344, 1.329, 6.138], [3.68, 9.859, 5.745], [12.238, 3.917, 9.333], [12.487, 13.316, 1.222], [13.232, 10.574, 9.161], [12.354, 10.902, 12.419], [9.714, 11.554, 5.174], [9.386, 3.53, 11.054], [9.569, 9.682, 9.593]], "Sb": [[13.31, 10.604, 3.368], [1.643, 3.711, 11.516], [6.203, 12.881, 7.132], [4.109, 4.25, 1.183], [7.409, 8.702, 5.102], [7.805, 3.097, 13.509], [6.193, 8.644, 11.217]], "Se": [[5.819, 9.72, 6.892], [0.347, 9.653, 5.692], [11.176, 6.066, 8.782], [7.905, 5.657, 0.173], [11.567, 8.731, 3.903], [12.391, 6.959, 0.639], [2.433, 12.421, 2.107], [7.883, 10.91, 3.769], [6.182, 11.091, 10.185], [3.161, 0.792, 7.711], [11.921, 3.065, 5.652], [8.003, 2.827, 2.435], [2.675, 9.486, 11.859], [3.883, 2.02, 2.94], [2.954, 10.656, 7.886], [4.294, 12.902, 4.953], [11.369, 11.126, 0.863], [2.779, 5.941, 10.844], [0.494, 0.253, 4.732], [5.75, 0.156, 1.54], [1.282, 9.154, 2.113], [8.764, 12.227, 7.291], [3.036, 7.536, 6.139], [12.871, 4.235, 11.688], [4.302, 7.012, 0.2], [0.528, 4.601, 8.288], [1.633, 4.063, 0.361], [9.527, 1.293, 10.362], [10.635, 12.202, 11.325]], "Te": [[4.592, 10.211, 13.484], [10.65, 8.508, 11.738], [4.304, 4.879, 7.69], [12.859, 0.636, 8.39], [5.091, 2.854, 12.711], [6.453, 1.5, 9.388], [11.391, 9.428, 7.679], [7.959, 7.705, 9.083], [10.665, 1.218, 0.357], [7.296, 12.61, 13.709], [8.275, 9.202, 13.056], [5.524, 8.279, 3.061], [5.638, 4.928, 5.251], [0.299, 13.109, 12.915], [9.992, 5.766, 3.578], [7.586, 4.142, 9.339], [8.395, 3.104, 5.792], [1.532, 3.878, 4.025], [1.531, 0.069, 9.585], [10.105, 0.046, 3.862], [13.516, 6.023, 4.309], [6.262, 1.159, 5.269], [0.533, 8.294, 9.847]]}}, "run_times": ["a learned potential's quench at 0.5 K/ps in LAMMPS, 4 melts to a run, 4 runs (399 to 400 atoms): 4,329 to 7,209 s each on 4 vCPUs (AMD EPYC, Intel Xeon).", "a learned potential's quench of 6 small cells in LAMMPS (79 atoms): 348 s on 4 vCPUs (AMD EPYC).", "r²SCAN-D3 relaxation, 6 runs (79 to 82 atoms): 137 to 462 s each on 16 vCPUs (AMD EPYC).", "r²SCAN-D3 single point, 6 runs (79 to 82 atoms): 10 to 17 s each on 16 vCPUs (AMD EPYC).", "HSE06 single point, 6 runs (79 to 82 atoms): 31 to 53 s each on 16 vCPUs (AMD EPYC)."]}